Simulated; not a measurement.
{"formula": "MgFeO3", "space_group": "Pnma", "property": "magnetic ground state among collinear orders", "method": {"name": "r²SCAN+U (U = 2.5 eV on Fe)", "program": "dft", "known_error": "On oxides and halides with a U in our tests, it told rightly whether a magnet has a net moment or is an antiferromagnet in 158 of 184, missed measured ordered moments by 0.3 μB on average, and gave an order to 10 of 11 that really have none. Its competing phases and elements may have used any of our builds. Put on one zero, their energies agreed within 0.13 meV per atom in nine of ten, but about one magnetic run in fifty ended in another state."}, "notes": ["The moments are spins alone, and a site's is that within a sphere whose radius is about 0.4 of its atom's shortest bond.", "A label such as O1 counts that element's sites, in the structure's order.", "The polarisation is averaged over about 0.1 eV."], "caution": "Some of these results are doubtful; see the notes after them.", "values": {"magnetic_order": "ferromagnetic", "kind_of_order_is_decided_in_this_method": true, "net_moment_μB_per_formula_unit": 4.0, "magnetisation_T": 0.98, "site_moments_μB": {"Fe": 3.48, "O1": 0.05, "O2": 0.06}, "spin_polarisation_at_fermi_level_percent": 100, "whole_band_gap_of_the_insulating_spin_eV": 1.86, "list_of_orders": [{"order": "parallel spins", "energy_meV_per_magnetic_atom": 0}, {"order": "spins opposed in 1/4 of the Fe–Fe pairs at 3.60 Å, none at 3.66 Å and half at 4.98 Å", "energy_meV_per_magnetic_atom": 13.3}, {"order": "spins opposed in none of the Fe–Fe pairs at 3.60 Å, half at 3.66 Å and none at 4.98 Å", "energy_meV_per_magnetic_atom": 17.2}, {"order": "spins opposed in half of the Fe–Fe pairs at 3.60 Å, none at 3.66 Å and all at 4.98 Å", "energy_meV_per_magnetic_atom": 33}, {"order": "spins opposed in all of the Fe–Fe pairs at 3.60 Å, none at 3.66 Å and none at 4.98 Å", "energy_meV_per_magnetic_atom": 154}]}, "structure": {"cell": {"a": 5.208, "b": 7.312, "c": 4.979}, "sites": [["Mg", "4c", 0.0653, 0.25, 0.4817], ["Fe", "4a", 0, 0, 0], ["O", "4c", 0.4463, 0.25, 0.6266], ["O", "8d", 0.1938, 0.5661, 0.6901]], "relaxed_in": "r²SCAN+U (U = 2.5 eV on Fe)", "starting_structure": "a calculated one from the Open Quantum Materials Database"}, "ground_state": {"method": "r²SCAN+U", "program": "dft", "energy_above_hull_meV_per_atom": 129}, "notes_on_the_results": {"notes": ["By their coarse meshes of k-points, the list's energies can be several meV off.", "Another structure of this formula, one from the Materials Project in space group P-1, lies 34 meV per atom below the crystal.", "The pairs that O bridges at over 140° are Fe–O–Fe at 3.60 Å (141°).", "This is the lowest state found from 18 collinear starts. The list's distances and energies, per Fe, are from rougher runs with fewer k-points, on the structure relaxed from parallel spins. With the two compared states relaxed and with the full k-points, the best other state lies 7.8 meV per Fe higher. The best other state turns over less often than the simplest orders do, as with two layers up and two down, or unevenly, as with one spin in four. Against parallel spins, the lowest of the simplest lies at +25 meV per Fe with the full k-points. The list leaves out further states, from +34 up.", "The electrons with a U may settle in several states, and this is the lowest that a search found in this cell.", "It is a half-metal, with its gap in the minority spin.", "The crystal comes out as a metal with its U, which suits insulators: a U favours moments, and an order of charges or orbitals that would open a gap can be missed."]}}